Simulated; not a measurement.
{"material": "amorphous Al₀.₆B₀.₄O₀.₃₃N₀.₇₈ on Si", "family": "amorphous insulators on silicon, germanium and other cubic channels", "design": {"channel": "Si", "host": "Al", "guest": "B", "share": 0.4, "nitrogen": 0.7}, "what": "one cell of amorphous Al₀.₆B₀.₄O₀.₃₃N₀.₇₈", "formula": "Al39B26N51O21", "method": "Quenched from the melt with the learned potential PET-MAD, which also gave the vibrations, and relaxed with its cell in r²SCAN (our DFT code). The gap with vibrations is from one snapshot, so its difference from the gap at rest is noisy. A gap is at Γ. It passes over one filled level for every 20 anions, and up to as many empty ones that are spread over fewer than ten atoms. The optical permittivity is from r²SCAN in VASP.", "check_against_measurements": {"summary": "This method failed its check, against internal photoemission from one group on 12 channels and photoemission from seven groups on silicon. Between channels, a change in the insulator's conduction edge over the channel's valence edge was 0.68 eV off (root mean square), where 0.5 was allowed and predicting no change gives 0.70. A change of insulator was 0.69 eV off for electrons, against 0.64, and 0.87 for holes, against 0.92. Without silica, both were about twice as far off as predicting no change. Against internal photoemission, the conduction edges of insulators other than silica lay 0.5 eV too low on silicon, on average, and 0.5 eV too high on germanium. Barriers for holes were 0.7 eV too high on average, and Al₂O₃'s and HfO₂'s on silicon 0.9 to 2.3 eV too high. Nine of the alloy channels weren't compared, SiGe among them. The channel's gap, which the barrier for electrons subtracts, is unchecked, as are the density, the permittivity and the bonds.", "properties": {}}, "caveats": ["By our own rule, a cell is partly crystallised if its cations' strongest Bragg peak is over half a perfect crystal's. Glassy ones have 0.15 to 0.4 of it, and some lie between.", "The hybrid's gaps of these glasses can miss those of real films by about 2 eV either way. Silica's is 9.9 eV against a measured 8.9 (Afanas'ev and Stesmans, 2000)."], "quench_ps": 13.8, "partly_crystallised": false, "density_g_cm3": 2.454, "optical_permittivity_zz": 3.374, "gap_ev": {"r2scan": 3.283, "hse06": 4.102, "dielectric_dependent_pbe0": 5.22, "dielectric_dependent_pbe0_with_vibrations": 5.036}, "cations": {"Al": {"anions_around": 4.154, "median_bond_angstrom": 1.868}, "B": {"anions_around": 2.846, "median_bond_angstrom": 1.45}}, "largest_force_left_ev_angstrom": 0.03, "structure_from_learned_potential": {"lattice_angstrom": [[11.725, 0.0, 0.0], [0.0, 11.725, 0.0], [0.0, 0.0, 11.725]], "sites_fractional": [["O", 0.7268, 0.9696, 0.2869], ["Al", 0.569, 0.0712, 0.0348], ["O", 0.0922, 0.8639, 0.2736], ["N", 0.627, 0.2637, 0.7781], ["Al", 0.3805, 0.0692, 0.7034], ["Al", 0.8289, 0.7903, 0.713], ["B", 0.6806, 0.9284, 0.5502], ["Al", 0.6469, 0.1058, 0.7411], ["Al", 0.3867, 0.3711, 0.1962], ["N", 0.2839, 0.4146, 0.082], ["N", 0.2272, 0.1128, 0.665], ["N", 0.7435, 0.824, 0.584], ["N", 0.8092, 0.0936, 0.0621], ["Al", 0.8943, 0.5838, 0.9703], ["N", 0.7802, 0.8439, 0.0404], ["N", 0.931, 0.8618, 0.4088], ["N", 0.707, 0.7114, 0.3118], ["N", 0.4001, 0.7793, 0.3906], ["Al", 0.2272, 0.5203, 0.1891], ["N", 0.0766, 0.1421, 0.4347], ["O", 0.2538, 0.6456, 0.1065], ["Al", 0.1375, 0.0249, 0.7667], ["Al", 0.7993, 0.7742, 0.4344], ["N", 0.7425, 0.4179, 0.7137], ["B", 0.7544, 0.1368, 0.9637], ["N", 0.295, 0.8416, 0.0198], ["O", 0.95, 0.4659, 0.6087], ["O", 0.4608, 0.1782, 0.6202], ["N", 0.0516, 0.0791, 0.8965], ["Al", 0.841, 0.3735, 0.5824], ["O", 0.9114, 0.0703, 0.2306], ["O", 0.5328, 0.3411, 0.2311], ["B", 0.3653, 0.4592, 0.4062], ["B", 0.2477, 0.3402, 0.0065], ["N", 0.4999, 0.8851, 0.2411], ["Al", 0.8047, 0.2749, 0.7884], ["B", 0.8034, 0.1169, 0.5745], ["N", 0.1388, 0.6787, 0.4411], ["B", 0.9854, 0.1838, 0.6703], ["O", 0.7599, 0.4003, 0.4547], ["B", 0.2148, 0.8426, 0.6427], ["B", 0.1096, 0.6165, 0.3525], ["Al", 0.9085, 0.6024, 0.6043], ["B", 0.9559, 0.1778, 0.4441], ["O", 0.9826, 0.6937, 0.9114], ["Al", 0.5735, 0.7887, 0.3436], ["O", 0.1221, 0.2702, 0.2632], ["N", 0.7761, 0.6336, 0.7055], ["Al", 0.0683, 0.2391, 0.8646], ["Al", 0.8724, 0.9619, 0.1207], ["N", 0.7763, 0.2413, 0.2208], ["N", 0.8397, 0.6203, 0.1142], ["N", 0.4066, 0.0738, 0.0555], ["N", 0.3568, 0.2082, 0.2229], ["N", 0.3079, 0.7628, 0.6215], ["B", 0.6863, 0.4713, 0.9671], ["O", 0.6294, 0.5891, 0.4949], ["Al", 0.9137, 0.03, 0.804], ["N", 0.5562, 0.1192, 0.1879], ["Al", 0.921, 0.8269, 0.9608], ["N", 0.9115, 0.8759, 0.8154], ["Al", 0.9552, 0.527, 0.1886], ["N", 0.0206, 0.9214, 0.0456], ["Al", 0.2069, 0.1746, 0.1964], ["Al", 0.1631, 0.9129, 0.1517], ["B", 0.8292, 0.1462, 0.1734], ["Al", 0.4995, 0.5489, 0.5677], ["N", 0.5691, 0.9154, 0.0016], ["N", 0.0754, 0.2593, 0.7098], ["Al", 0.4664, 0.2455, 0.3542], ["O", 0.9038, 0.8337, 0.2105], ["N", 0.4249, 0.9867, 0.5809], ["O", 0.2959, 0.0239, 0.8519], ["Al", 0.4301, 0.9152, 0.101], ["Al", 0.2756, 0.1085, 0.9762], ["O", 0.3019, 0.9, 0.2266], ["N", 0.1579, 0.8991, 0.5516], ["Al", 0.0353, 0.7799, 0.7767], ["B", 0.9491, 0.3805, 0.9759], ["N", 0.002, 0.0598, 0.6727], ["B", 0.0706, 0.0275, 0.0073], ["N", 0.8565, 0.1099, 0.4673], ["B", 0.6811, 0.8619, 0.9688], ["O", 0.5978, 0.4035, 0.9266], ["B", 0.409, 0.7499, 0.6954], ["B", 0.0671, 0.2448, 0.3619], ["Al", 0.2938, 0.6918, 0.477], ["Al", 0.8269, 0.3373, 0.3307], ["Al", 0.637, 0.2569, 0.1575], ["N", 0.4196, 0.8049, 0.8035], ["O", 0.5229, 0.036, 0.794], ["N", 0.4095, 0.3549, 0.4489], ["N", 0.7649, 0.5311, 0.8966], ["B", 0.4355, 0.1353, 0.1605], ["N", 0.979, 0.7345, 0.6411], ["N", 0.6461, 0.2094, 0.9895], ["N", 0.2124, 0.2536, 0.9418], ["N", 0.9593, 0.2923, 0.3971], ["N", 0.5042, 0.7034, 0.6291], ["N", 0.78, 0.111, 0.8454], ["Al", 0.294, 0.8675, 0.8621], ["Al", 0.5835, 0.0152, 0.3199], ["O", 0.6954, 0.464, 0.087], ["Al", 0.7449, 0.5504, 0.3957], ["Al", 0.1255, 0.0508, 0.5509], ["B", 0.7732, 0.5211, 0.1542], ["Al", 0.7805, 0.751, 0.1766], ["B", 0.615, 0.2898, 0.897], ["N", 0.8608, 0.2202, 0.6446], ["B", 0.4704, 0.0882, 0.5306], ["N", 0.0885, 0.5587, 0.2561], ["B", 0.9826, 0.8487, 0.2974], ["N", 0.8178, 0.4802, 0.2612], ["O", 0.3664, 0.5539, 0.4889], ["N", 0.7102, 0.0418, 0.6096], ["O", 0.2754, 0.3172, 0.6673], ["O", 0.6801, 0.8375, 0.8512], ["N", 0.981, 0.4654, 0.0431], ["N", 0.5127, 0.1158, 0.4201], ["N", 0.9241, 0.3039, 0.897], ["N", 0.1705, 0.8599, 0.7666], ["Al", 0.538, 0.8927, 0.8437], ["Al", 0.8514, 0.0048, 0.3587], ["Al", 0.6587, 0.6893, 0.6115], ["N", 0.5227, 0.4223, 0.6578], ["Al", 0.4107, 0.3222, 0.6033], ["B", 0.2782, 0.7369, 0.0598], ["N", 0.3323, 0.4808, 0.2919], ["B", 0.1954, 0.2351, 0.6777], ["B", 0.3899, 0.8556, 0.2934], ["N", 0.6014, 0.8974, 0.4586], ["O", 0.8527, 0.6341, 0.466], ["N", 0.1661, 0.0643, 0.0893], ["Al", 0.4568, 0.8501, 0.5265], ["B", 0.6201, 0.376, 0.7096], ["Al", 0.0479, 0.7994, 0.5102], ["B", 0.7594, 0.5294, 0.7708]]}, "structure_after_r2scan": {"lattice_angstrom": [[11.523, 0.231, -0.228], [0.231, 11.782, 0.032], [-0.228, 0.032, 11.887]], "sites_fractional": [["O", 0.7368, 0.9686, 0.2642], ["Al", 0.5689, 0.0777, 0.0288], ["O", 0.0789, 0.8947, 0.3023], ["N", 0.6232, 0.2662, 0.7738], ["Al", 0.3953, 0.0667, 0.6752], ["Al", 0.8064, 0.7921, 0.7448], ["B", 0.6871, 0.9307, 0.5556], ["Al", 0.6493, 0.1101, 0.7374], ["Al", 0.3865, 0.3778, 0.1878], ["N", 0.2757, 0.4246, 0.0757], ["N", 0.2359, 0.0994, 0.6746], ["N", 0.735, 0.8272, 0.6067], ["N", 0.8146, 0.0945, 0.0629], ["Al", 0.8929, 0.5819, 0.9741], ["N", 0.7867, 0.8419, 0.0441], ["N", 0.9149, 0.8633, 0.4181], ["N", 0.7034, 0.7071, 0.3045], ["N", 0.4056, 0.7832, 0.3858], ["Al", 0.2214, 0.5315, 0.1829], ["N", 0.0736, 0.1415, 0.4551], ["O", 0.2271, 0.6627, 0.1083], ["Al", 0.1472, 0.0167, 0.7803], ["Al", 0.7783, 0.7847, 0.4375], ["N", 0.7391, 0.4185, 0.7137], ["B", 0.7568, 0.137, 0.9629], ["N", 0.3417, 0.8157, 0.0126], ["O", 0.9454, 0.4659, 0.61], ["O", 0.4671, 0.177, 0.5972], ["N", 0.0507, 0.0757, 0.9045], ["Al", 0.8371, 0.3756, 0.5826], ["O", 0.9155, 0.0701, 0.2368], ["O", 0.5354, 0.343, 0.2258], ["B", 0.3663, 0.4641, 0.3948], ["B", 0.2402, 0.3449, 0.0061], ["N", 0.4941, 0.8908, 0.2342], ["Al", 0.8029, 0.2753, 0.7867], ["B", 0.8018, 0.1206, 0.5733], ["N", 0.1333, 0.6846, 0.4346], ["B", 0.9876, 0.179, 0.6756], ["O", 0.7562, 0.4033, 0.4528], ["B", 0.2096, 0.8315, 0.6479], ["B", 0.1046, 0.6174, 0.3507], ["Al", 0.9074, 0.605, 0.6119], ["B", 0.9513, 0.1813, 0.4504], ["O", 0.9836, 0.6879, 0.922], ["Al", 0.57, 0.7867, 0.3314], ["O", 0.1313, 0.2631, 0.2882], ["N", 0.777, 0.632, 0.7151], ["Al", 0.0675, 0.2349, 0.8679], ["Al", 0.862, 0.9586, 0.1348], ["N", 0.7825, 0.246, 0.216], ["N", 0.8341, 0.615, 0.1129], ["N", 0.4061, 0.0713, 0.0562], ["N", 0.3601, 0.2151, 0.213], ["N", 0.3032, 0.7526, 0.6208], ["B", 0.6824, 0.4707, 0.9645], ["O", 0.6274, 0.5902, 0.4908], ["Al", 0.918, 0.0262, 0.8098], ["N", 0.5636, 0.1225, 0.1784], ["Al", 0.9329, 0.8253, 0.9723], ["N", 0.9152, 0.8732, 0.8263], ["Al", 0.9503, 0.5181, 0.1909], ["N", 0.024, 0.922, 0.0596], ["Al", 0.2072, 0.1815, 0.2006], ["Al", 0.1425, 0.9284, 0.179], ["B", 0.8362, 0.1485, 0.1728], ["Al", 0.4984, 0.5529, 0.5602], ["N", 0.5784, 0.9236, 0.9909], ["N", 0.0799, 0.2517, 0.715], ["Al", 0.4711, 0.2496, 0.345], ["O", 0.9117, 0.8203, 0.2181], ["N", 0.4445, 0.9849, 0.5581], ["O", 0.2776, 0.0064, 0.878], ["Al", 0.4452, 0.9117, 0.0854], ["Al", 0.265, 0.1039, 0.9866], ["O", 0.2851, 0.887, 0.2254], ["N", 0.1506, 0.8922, 0.5581], ["Al", 0.0356, 0.7757, 0.7798], ["B", 0.9451, 0.3763, 0.9777], ["N", 0.005, 0.056, 0.683], ["B", 0.0671, 0.0288, 0.0177], ["N", 0.8481, 0.1171, 0.4654], ["B", 0.6902, 0.8648, 0.968], ["O", 0.5935, 0.4062, 0.9193], ["B", 0.412, 0.753, 0.6853], ["B", 0.069, 0.2411, 0.3795], ["Al", 0.2919, 0.6997, 0.4715], ["Al", 0.8224, 0.3395, 0.3314], ["Al", 0.6395, 0.2591, 0.1513], ["N", 0.4287, 0.8146, 0.7872], ["O", 0.5219, 0.0404, 0.7805], ["N", 0.4071, 0.3562, 0.4379], ["N", 0.7622, 0.5277, 0.8981], ["B", 0.4385, 0.1375, 0.1551], ["N", 0.9861, 0.7275, 0.6464], ["N", 0.6438, 0.2118, 0.9836], ["N", 0.2089, 0.2527, 0.9495], ["N", 0.9575, 0.2939, 0.403], ["N", 0.5079, 0.7087, 0.6172], ["N", 0.781, 0.1102, 0.8464], ["Al", 0.3033, 0.8559, 0.8643], ["Al", 0.5909, 0.014, 0.3031], ["O", 0.6871, 0.4668, 0.0833], ["Al", 0.7429, 0.5559, 0.3929], ["Al", 0.1208, 0.0417, 0.5645], ["B", 0.7653, 0.5217, 0.1528], ["Al", 0.7847, 0.7462, 0.179], ["B", 0.612, 0.2929, 0.8908], ["N", 0.8604, 0.2201, 0.6454], ["B", 0.4846, 0.0877, 0.51], ["N", 0.0838, 0.5558, 0.258], ["B", 0.975, 0.8518, 0.3134], ["N", 0.8112, 0.4813, 0.2617], ["O", 0.3652, 0.558, 0.477], ["N", 0.7129, 0.0454, 0.6095], ["O", 0.2784, 0.3039, 0.66], ["O", 0.689, 0.8368, 0.8503], ["N", 0.9779, 0.456, 0.0487], ["N", 0.5256, 0.1157, 0.4036], ["N", 0.9222, 0.304, 0.8954], ["N", 0.1731, 0.8497, 0.7702], ["Al", 0.5435, 0.8989, 0.8344], ["Al", 0.8495, 0.0097, 0.3604], ["Al", 0.6652, 0.685, 0.6084], ["N", 0.5166, 0.4246, 0.6491], ["Al", 0.4088, 0.3224, 0.5901], ["B", 0.2868, 0.7358, 0.0634], ["N", 0.3375, 0.4905, 0.2806], ["B", 0.2009, 0.2239, 0.6813], ["B", 0.3841, 0.8572, 0.2863], ["N", 0.6298, 0.8917, 0.4435], ["O", 0.8389, 0.6433, 0.4767], ["N", 0.1586, 0.0715, 0.1026], ["Al", 0.4777, 0.8444, 0.5171], ["B", 0.6158, 0.3784, 0.7058], ["Al", 0.0389, 0.7952, 0.5177], ["B", 0.7574, 0.5271, 0.7744]]}, "run_times": ["r²SCAN and HSE06 on the channel's crystal in our DFT code (8 atoms): 26 s on 16 vCPUs (Intel Xeon).", "melt, quench and vibrations of the glass with PET-MAD, 6 runs (137 atoms): 3,500 to 3,659 s each on 4 vCPUs (AMD EPYC).", "r²SCAN relaxation of the glass in our DFT code, 6 runs (137 atoms): 143 to 413 s each on 16 vCPUs (AMD EPYC, Intel Xeon).", "levels of the glass in our DFT code, once with HSE06 and twice with dielectric-dependent PBE0, 6 runs (137 atoms): 150 to 351 s each on 16 vCPUs (AMD EPYC, Intel Xeon).", "melt and quench of the insulator on the channel with PET-MAD, 10 runs (258 atoms): 602 to 1,133 s each on 16 vCPUs (AMD EPYC, Intel Xeon).", "r²SCAN relaxation of the stack in our DFT code, 10 runs (258 atoms): 82 to 277 s each on 16 vCPUs (AMD EPYC, Intel Xeon)."]}